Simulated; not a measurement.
{"formula": "YZrRu2", "space_group": "P4/mmm", "property": "relaxed structure and formation energy", "method": {"name": "r²SCAN", "program": "dft", "known_error": "On alloys and other crystals with few anions or none in our tests, it missed measured formation enthalpies by 0.05 eV per atom and volumes by 1.5% on average. Its competing phases and elements may have used one too. Put on one zero, their energies agreed within 0.13 meV per atom in nine of ten, but about one magnetic run in fifty ended in another state."}, "notes": ["A learned potential took the relaxation's first steps, and DFT finished it. No distortion of lower symmetry was looked for, except any that an order of spins or orbitals brings, so the crystal may be unstable against one.", "The hull is built from a list of measured and predicted phases of these elements, in the same method. Most of those were relaxed by a learned potential and then loosely by DFT, which in a few left the potential's cell as it was.", "In our tests the cohesive energies of 22 transition metals missed by 0.4 eV per atom on average, and a compound carries its elements' errors in proportion.", "The states at the Fermi level are averaged over about 0.1 eV.", "The formation energy is relative to hcp Y (ferromagnetic in r²SCAN, unlike the real metal; the moments lower that metal by about 40 meV per Y atom), ω-Zr (lower in r²SCAN than its usual form) and hcp Ru."], "caution": "Some of these results are doubtful; see the notes after them.", "structure": {"cell": {"a": 3.308, "c": 6.724}, "sites": [["Y", "1a", 0, 0, 0], ["Zr", "1b", 0, 0, 0.5], ["Ru", "2h", 0.5, 0.5, 0.2697]], "relaxed_in": "r²SCAN", "before_relaxation": {"source": "a calculated one from the Open Quantum Materials Database", "space_group": "P4/mmm", "cell": {"a": 3.326, "c": 6.756}, "sites": [["Y", "1a", 0, 0, 0], ["Zr", "1b", 0, 0, 0.5], ["Ru", "2h", 0.5, 0.5, 0.2691]]}}, "values": {"formation_energy_eV_per_atom": -0.547, "energy_above_hull_meV_per_atom": 0, "cohesive_energy_eV_per_atom": 6.15, "band_gap_eV": 0.0, "states_at_fermi_level_per_eV_per_atom": 0.38, "unenhanced_sommerfeld_coefficient_mJ_per_K2_per_mol_of_atoms": 0.89, "density_g_per_cm3": 8.63, "volume_Å3_per_atom": 18.4, "magnetic_order": "none", "dimensions_of_bonding": 3, "is_polar": false, "nearest_neighbours_Å": {"Zr–Ru": 2.81, "Y–Ru": 2.96}, "neighbours": {"Y": "8 Ru at 2.96 Å, 4 Y at 3.31 Å and 2 Zr at 3.36 Å", "Zr": "8 Ru at 2.81 Å, 4 Zr at 3.31 Å and 2 Y at 3.36 Å", "Ru": "4 Zr at 2.81 Å, 4 Y at 2.96 Å and 5 Ru (1 at 3.10 and 4 at 3.31 Å)"}, "lowest_mixture_of_other_formulas": [{"formula": "YZr2Ru3", "space_group": "P4/mmm", "share_of_atoms": 0.75, "formation_energy_eV_per_atom": -0.617, "structure_is_from": "OQMD"}, {"formula": "Y3Ru2", "space_group": "I4/mmm", "share_of_atoms": 0.156, "formation_energy_eV_per_atom": -0.331, "structure_is_by_analogy": true}, {"formula": "YRu2", "space_group": "P6_3/mmc", "share_of_atoms": 0.094, "formation_energy_eV_per_atom": -0.314, "structure_is_from": "the Materials Project"}], "energy_above_that_mixture_meV_per_atom": -2}, "notes_on_the_results": {"notes": ["Learned potentials relaxed some other structures of this formula and put them higher, and DFT didn't calculate them, so one may still be lower. The nearest is in space group Fm-3m, and is estimated to lie about 35 meV per atom higher.", "The relaxed crystal is itself among the listed phases, one from OQMD.", "No lower state came from starting with parallel spins."]}, "run_times": {"relaxation_and_ground_state": ["The learned potential PET-MAD, first guess at the structure, which DFT may not use (4 atoms): 9 s on 4 vCPUs (AMD EPYC).", "r²SCAN single point, 4 runs (4 atoms): from 7 s (432 k-points, light settings) to 11 s (432 k-points, spin-polarised, light settings) on 4 vCPUs, summing to 38 s.", "r²SCAN relaxation (4 atoms, 486 k-points, 5 steps): 10 s on 4 vCPUs (AMD EPYC).", "r²SCAN relaxation (4 atoms, 2,744 k-points, 4 steps): 9 s on 16 vCPUs (AMD EPYC).", "r²SCAN single point with band energies (4 atoms, 576 k-points, bands at 269 k-points): 11 s on 4 vCPUs (Intel Xeon).", "Together these used 6.9 vCPU-minutes."]}}